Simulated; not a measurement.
{"formula": "AgCl", "space_group": "Fm-3m", "property": "surface energy and band edges", "of": {"face": "(1 1 0)", "termination": "AgCl, with AgCl at 1.96 Å beneath it as cut"}, "method": {"name": "r²SCAN on a slab, with HSE06 for the band edges that are marked so", "program": "our DFT code", "known_error": "In our tests on ten faces, ionisation energies were on average 0.4 eV off in HSE06 and 0.8 in r²SCAN, and up to 1.1 and 1.7 too low (MgO), and seven faces' affinities 0.3 and 0.4 eV off on average, and up to 0.9 and 1.2; the surface energy is untested."}, "notes": ["The cut breaks 18.4 Ag–Cl (2.77 Å) bonds per nm², for the two new faces together.", "The slab is bare and stoichiometric. A learned potential (PET-OMat) chose its cut and starting positions, from which r²SCAN relaxed it, with its middle held. A reconstruction may have been missed.", "The remaining notes are on the crystal's structure and ground state.", "r²SCAN puts Cu's and Ag's filled d levels too high, so such a compound's gap is typically 1 to 2 eV too narrow, and can close."], "caution": "Some of these results are doubtful; see the notes after them.", "structure": {"cell": {"a": 5.546}, "sites": [["Ag", "4a", 0, 0, 0], ["Cl", "4b", 0.5, 0.5, 0.5]], "relaxed_in": "r²SCAN", "starting_structure": "a measured one from the Crystallography Open Database", "slab": {"atoms": 22, "thickness_A": 21.6, "surface_cell": {"a": 3.92, "b": 5.55, "gamma": 90.0}}}, "values": {"surface_energy_J_per_m2": 0.3, "ionisation_energy_eV": 6.47, "electron_affinity_eV": 5.0, "ionisation_energy_hse06_eV": 7.16, "electron_affinity_hse06_eV": 4.75, "gap_at_face_eV": 1.48, "tensile_surface_stress_averaged_over_directions_N_per_m": -0.2, "outer_atoms_move_out_from_slab_middle_A": {"Ag": -1.57, "Cl": 0.85}}, "measured": ["Measured on AgCl (Fm-3m): electron affinity 3 eV.", "Measured on AgCl (Fm-3m): ionisation energy 6 eV (photoemission threshold)."], "ground_state": {"method": "r²SCAN", "program": "our DFT code", "energy_above_hull_meV_per_atom": 0, "magnetic_order": "none"}, "notes_on_the_results": {"notes": ["Relaxing forms new Ag–Cl bonds of 2.51 Å in place of severed ones.", "It moves Ag atoms by up to 2.6 Å, so the values are of a face that has rearranged, and may no longer end as it was cut.", "The remaining notes are on the crystal's structure and ground state.", "Only estimates put some other structures of this formula higher, so one may still be lower. They rest partly on a stored DFT result in VASP's r²SCAN+rVV10, shifted by a fit to the scale of our DFT code's r²SCAN, and partly on structures that a learned potential relaxed, and DFT didn't."]}, "run_times": {"this_property": ["The learned potential PET-OMat, first guess at the structure, which DFT may not use (2 atoms): 10 s on 4 vCPUs (AMD EPYC).", "The learned potential PET-OMat, screening and relaxations of candidate slabs, 3 runs (at most 128 atoms): from 81 s (1 face) to 3.4 min (7 faces) on 16 vCPUs (AMD EPYC), summing to 6.4 min.", "Our DFT code, r²SCAN relaxation in a fixed cell (24 atoms, 15 k-points, cell with vacuum, 9 steps): 50 s on 16 vCPUs (Intel Xeon).", "Our DFT code, r²SCAN single point (24 atoms, 18 k-points, cell with vacuum): 3 s on one H100 GPU.", "Our DFT code, r²SCAN single point, 3 runs: from 5 s (2 atoms, 312 k-points) to 6 s (4 atoms, 162 k-points) on 4 vCPUs (Intel Xeon), summing to 16 s.", "Our DFT code, r²SCAN relaxation in a fixed cell, 7 runs (cell with vacuum): from 22 s (22 atoms, 15 k-points, 2 steps) to 64 s (48 atoms, 9 k-points, 5 steps) on 16 vCPUs, summing to 5.1 min.", "Our DFT code, r²SCAN single point, 6 runs (cell with vacuum): from 19 s (22 atoms, 24 k-points) to 50 s (36 atoms, 9 k-points) on 16 vCPUs (Intel Xeon), summing to 3.0 min.", "Our DFT code, r²SCAN single point, 5 runs (cell with vacuum): from 14 s (24 atoms, 8 k-points) to 47 s (36 atoms, 4 k-points) on 4 vCPUs (Intel Xeon), summing to 2.3 min.", "Our DFT code, r²SCAN single point with band energies, 4 runs (cell with vacuum): from 45 s to 93 s (both of those: 48 atoms, 9 k-points, bands at 20 k-points) on 16 vCPUs, summing to 4.3 min.", "Our DFT code, r²SCAN single point with band energies, 2 runs (2 atoms, bands at 1 k-point): 4 s (7×7×7 k-mesh) and 4 s (6×6×6 k-mesh) on 4 vCPUs (Intel Xeon).", "Our DFT code, HSE06 single point with band energies (2 atoms, 7×7×7 k-mesh, bands at 2 k-points): 15 s on 16 vCPUs (Intel Xeon).", "Our DFT code, HSE06 single point, 4 runs (cell with vacuum): from 25 s (16 atoms, 12 k-points) to 1.9 min (36 atoms, 4 k-points) on 16 vCPUs, summing to 5.7 min.", "Together these used 7.0 vCPU-hours and 3 s of an H100.", "These runs were for 4 cuts of its faces together."]}}